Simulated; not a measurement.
{"property": "how strain changes a point defect's energies", "host": "hcp Ti", "formula": "Ti", "defect": "vanadium on a site of Ti", "symbol": "V_Ti", "method": "Plane-wave PAW DFT, in a supercell of 96 sites with 6×6×4 k-points, Methfessel–Paxton smearing of 0.2 eV and the defect's own symmetry, at 0 K and without vibrations, dispersion or spin–orbit coupling. It started on that site and was rattled and relaxed, and no other site was searched. PBEsol relaxed the atoms to 0.005 eV/Å without strain, and to 0.01 at each strain of the series. r²SCAN and RPBE each moved the atoms again, without strain. Each method has its own lattice and elastic constants, and its cutoff's middle is 390 eV in PBEsol, 450 eV in r²SCAN and 390 eV in RPBE. Each relaxed cell was searched for lower electronic states of that symmetry. A strained one starts from the unstrained structure and magnetic order, so another form may come lower under strain. Dipoles come from the stress less the perfect supercell's, averaged over the defect's own symmetry.", "known_error": "On about 4×4×4 k-points the main method (PBEsol, or RPBE in Fe, Co and Ni) missed 63 measured volumes of solutes and vacancies in elemental metals by just over 25% of their mean size on average, with every clear sign right, which narrowly fails a mark that was set beforehand. It was worst in iron and for both vacancies that were checked, whose contractions came out about twice the measured ones. No compound was checked. The series' departures from straight lines depend on the k-mesh, and are unsure.", "definitions": "Strain and stress are positive in tension. The conventional cell's a lies along x and its b in the plane of x and y, and tensors are listed as xx, yy, zz, yz, xz and xy. The elastic dipole is minus the formation energy's slope in the strain, with the atoms' chemical potentials fixed. The relaxation volume is that energy's slope in the pressure, where 1 Å³ is 6.24 meV/GPa. It's the crystal's change of volume at a fixed number of sites. An atom's listed neighbours are only its nearest, and may leave out bonds that are over about a tenth longer. Under biaxial strain the crystal is a film on the named plane with a free face, and under uniaxial stress a bar along the named direction with free sides, both by linear elasticity.", "notes": ["In this host the slopes under biaxial strain or uniaxial stress may depend on the k-mesh. In three of eight repeats on a finer k-mesh in non-cubic metals, a single defect's slope under biaxial strain or uniaxial stress moved by 12 to 17%, while its volume held."], "host_crystal": {"space_group": "P6_3/mmc", "a_b_c_Å": {"PBEsol": [2.901, 2.901, 4.589], "r²SCAN": [2.935, 2.935, 4.637], "RPBE": [2.967, 2.967, 4.695]}, "volume_per_atom_Å3": {"PBEsol": 16.72, "r²SCAN": 17.3, "RPBE": 17.89}, "bulk_modulus_GPa": {"PBEsol": 120, "r²SCAN": 118, "RPBE": 106}, "elastic_constants_in_PBEsol_GPa": {"C11": 178, "C12": 95, "C13": 82, "C33": 201, "C44": 41, "C66": 41}}, "structure_in_PBEsol": {"point_group_within_0.04_Å": "-6m2", "in_words": "One V has 12 Ti at 2.80 to 2.87 Å, and lies on a site of Ti, which in the perfect crystal has 12 neighbours at a mean 2.87 Å.", "nearest_atoms_Å": ["V 0.00 0.00 0.00", "Ti 1.42 -0.82 2.27", "Ti 1.42 -0.82 -2.27", "Ti 0.00 1.64 2.27", "Ti -1.42 -0.82 2.27", "Ti 0.00 1.64 -2.27", "Ti -1.42 -0.82 -2.27", "Ti -1.44 2.48 0.00", "Ti -2.87 0.01 0.00", "Ti 1.43 -2.49 0.00", "Ti 2.87 0.01 0.00", "Ti -1.43 -2.49 0.00", "Ti 1.44 2.48 0.00"]}, "change_in_the_cell's_moment_μB": {"PBEsol": 0.0, "r²SCAN": 1.4, "RPBE": 0.5}, "guest's_moment_μB": {"PBEsol": 0.0, "r²SCAN": 1.8, "RPBE": 0.5}, "elastic_dipole_eV": {"PBEsol": [-2.9, -2.9, -2.4, 0.0, 0.0, 0.0], "r²SCAN": [-1.5, -1.5, -1.5, 0.0, 0.0, 0.0], "RPBE": [-2.7, -2.7, -2.3, 0.0, 0.0, 0.0]}, "relaxation_volume_Å3": {"PBEsol": -3.7, "r²SCAN": -2.1, "RPBE": -3.9}, "slopes_of_the_formation_energy": {"meV_per_%_of_biaxial_strain": {"(0 0 1)": {"PBEsol": 38, "r²SCAN": 18, "RPBE": 37}}, "meV_per_%_of_strain_under_uniaxial_stress": {"[1 0 0]": {"PBEsol": 11, "r²SCAN": 6, "RPBE": 11}}}, "agreement_of_the_methods": "Each of the defect's volumes and slopes has 3 methods. Of the 3 that aren't close to zero, they agree on every sign, and their range is a median 48% of the largest size.", "series_in_PBEsol": {"hydrostatic_pressure": {"volume_change_%": [-1.5, 0.0, 1.5], "pressure_GPa": [1.85, 0.0, -1.74], "defect": {"change_in_formation_energy_meV": [-42, 0, 41], "mean_distance_from_V_to_its_12_nearest_Ti_Å": [2.821, 2.835, 2.849]}}, "biaxial_strain_on_(0 0 1)": {"strain_%": [-2.0, -1.0, 0.0, 1.0, 2.0], "stress_GPa": [-4.26, -2.1, 0.0, 2.02, 3.93], "volume_change_per_unit_strain": 1.18, "defect": {"change_in_formation_energy_meV": [-87, -41, 0, 36, 63], "mean_distance_from_V_to_its_12_nearest_Ti_Å": [2.813, 2.824, 2.835, 2.846, 2.855]}}, "uniaxial_stress_along_[1 0 0]": {"strain_%": [-1.0, 0.0, 1.0], "stress_GPa": [-1.24, 0.0, 1.11], "volume_change_per_unit_strain": 0.34, "defect": {"change_in_formation_energy_meV": [-18, 0, 4], "mean_distance_from_V_to_its_12_nearest_Ti_Å": [2.833, 2.835, 2.838]}}}, "run_times": ["PBEsol relaxation, in the DFT code (96 atoms): 97 s on 32 vCPUs (Intel Xeon).", "PBEsol relaxation and search for lower states of the perfect supercell, in the DFT code (96 atoms): 93 s on 32 vCPUs (AMD EPYC).", "PBEsol relaxation and search for lower states, in the DFT code (96 atoms): 367 s on 32 vCPUs (AMD EPYC).", "PBEsol relaxations and searches for lower states under strain of the perfect supercell, in the DFT code, 3 runs (96 atoms): 123 to 207 s each on 32 vCPUs (AMD EPYC).", "PBEsol relaxations and searches for lower states under strain, in the DFT code, 3 runs (96 atoms): 535 to 1,759 s each on 32 vCPUs (AMD EPYC, Intel Xeon).", "r²SCAN relaxation and search for lower states of the perfect supercell, in the DFT code (96 atoms): 90 s on 32 vCPUs (AMD EPYC).", "r²SCAN relaxation and search for lower states, in the DFT code (96 atoms): 776 s on 32 vCPUs (Intel Xeon).", "RPBE relaxation and search for lower states of the perfect supercell, in the DFT code (96 atoms): 54 s on 32 vCPUs (AMD EPYC).", "RPBE relaxation and search for lower states, in the DFT code (96 atoms): 357 s on 32 vCPUs (AMD EPYC)."]}